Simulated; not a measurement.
{"formula": "Ba8Sb5Br", "space_group": "I-4", "property": "electric field gradients and quadrupole couplings", "method": {"name": "r²SCAN+rVV10", "program": "dft", "known_error": "In our tests on 74 crystals, 83 quadrupole couplings of various elements lay typically 10% from the measured ones, and within 25% four times in five, though small ones can be far off."}, "notes": ["The gradients are for atoms at rest. Vzz is the tensor's principal value of largest size. A coupling is the size of eQVzz/h, for the isotope's tabulated quadrupole moment Q (Stone, IAEA, INDC(NDS)-0833, 2021). A site's number counts its element's sites in the structure's order.", "Spin–orbit coupling is left out, which can move the gradients at and beside Sb. In our tests it moved some heavy elements' by next to nothing, and Bi's in Bi₂Se₃ by over half.", "The remaining notes are on the crystal's structure and ground state.", "Without spin–orbit coupling, a narrow gap in r²SCAN+rVV10 of a compound of Sb, Te, Hg or Tl can be too wide as well as too narrow.", "With spin–orbit coupling a gap in r²SCAN+rVV10 is usually too narrow, so it needn't be nearer the real one than the gap without."], "caution": "Some of these results are doubtful; see the notes after them.", "values": {"sites": {"Ba1": {"Vzz_1e21_V_per_m2": 8.65, "asymmetry": 0.38, "isotope": "137Ba", "quadrupole_coupling_size_MHz": 49.3, "highest_NQR_line_MHz": 25.3}, "Ba2": {"Vzz_1e21_V_per_m2": 9.73, "asymmetry": 0.79, "isotope": "137Ba", "quadrupole_coupling_size_MHz": 55.5, "highest_NQR_line_MHz": 30.5}, "Sb1": {"Vzz_1e21_V_per_m2": 6.3, "asymmetry": 0.0, "isotope": "121Sb", "quadrupole_coupling_size_MHz": 82.7, "highest_NQR_line_MHz": 24.8}, "Sb2": {"Vzz_1e21_V_per_m2": 5.42, "asymmetry": 0.94, "isotope": "121Sb", "quadrupole_coupling_size_MHz": 71.2, "highest_NQR_line_MHz": 19.0}, "Br": {"Vzz_1e21_V_per_m2": 0.88, "asymmetry": 0.0, "Vzz_axis": "along c", "isotope": "79Br", "quadrupole_coupling_size_MHz": 6.61, "highest_NQR_line_MHz": 3.3}}}, "structure": {"cell": {"a": 10.415, "c": 10.441}, "sites": [["Ba", "8g", 0.0734, 0.317, 0.9362], ["Ba", "8g", 0.0746, 0.1727, 0.302], ["Sb", "2a", 0, 0, 0], ["Sb", "8g", 0.1289, 0.2481, 0.6209], ["Br", "2c", 0, 0.5, 0.25]], "relaxed_in": "r²SCAN+rVV10", "starting_structure": "a calculated one from the Open Quantum Materials Database"}, "ground_state": {"method": "r²SCAN+rVV10", "program": "dft", "energy_above_hull_meV_per_atom": 0, "magnetic_order": "none"}, "notes_on_the_results": {"notes": ["By Löwdin's projections, Br's p orbital along the axis of Vzz holds 1.81 electrons, and the two across it 1.80 each on average. These counts move charge from anions to cations, so they compare only between sites with like neighbours, and to about 0.03 electron. In our tests an imbalance of under 0.2 electron followed the gradient poorly.", "Where the asymmetry is near 1, Vzz's sign and axis say little."]}, "run_times": {"this_property": ["r²SCAN+rVV10 single point with electric field gradients (14 atoms, 4×4×4 k-mesh): 69 s on 4 vCPUs (Intel Xeon).", "r²SCAN+rVV10 single point (14 atoms, 4×4×4 k-mesh): 31 s on 4 vCPUs (AMD EPYC).", "Together these used 6.7 vCPU-minutes."]}}